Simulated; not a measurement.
{"formula": "Ba3Ga2Bi4", "space_group": "C2/c", "property": "orbital make-up of the electronic states", "method": {"name": "r²SCAN+rVV10, with Löwdin's projections of the states", "program": "our DFT code", "known_error": "In our tests on 61 crystals, our DFT code and VASP agreed within 0.05 eV on a centre and 1 point on a share nine times in ten, but another choice of orbitals often changes a share by 10 to 60% of itself, and typically moves a centre by 0.1 eV, or by 0.3 for an early metal's d and 0.7 for a metal's p."}, "notes": ["Our DFT code projects the states on free atoms' orbitals, made orthogonal by Löwdin's method, and our own script averages over energy, so counts and shares are approximate.", "A shell's centre is the mean energy of the middle 80% of its filled states, over all its element's atoms, and its marks are the means around their 10% and 90% points. Its count includes its share of the bonds, so a formally empty shell has one too.", "Energies are from the valence-band top, and states are counted down to −17 eV. A shell may have gaps between its marks, so its centre is a mean and needn't be a level. Weight in a distant band can pull a mark far out, and the centre too.", "The shares of the highest filled and the lowest empty state are means over any states that are degenerate with them. Those within 0.3 eV can differ, since a flatter band nearby can outweigh that state.", "The rest of the states lies in shells that aren't named, such as most elements' outer s, or in no orbital, as between the atoms. Most metals' empty p shells aren't projected on, so their neighbours' counts and shares take in part of that weight.", "The empty d shell of Ba is projected on for the shares, and not for the counts.", "The d shell of Ba is wide enough to take in part of the neighbours' states, so its weight in the filled states can be too high.", "These states are calculated without spin–orbit coupling, which would split Ba 5p and Bi 6p, and could mix or swap the make-up of the band edges.", "The remaining notes are on the crystal's structure and ground state.", "Without spin–orbit coupling, the gap in r²SCAN+rVV10 of a compound of Pb, Bi or Po can be far wider than the real one, as it is in PbTe and Bi₂Te₃.", "With spin–orbit coupling a gap in r²SCAN+rVV10 is usually too narrow, so it needn't be nearer the real one than the gap without."], "caution": "The crystal's structure or ground state is in some doubt; see the notes after the results.", "values": {"filled_shells": {"Ba 5p": {"electrons_per_atom": 6.0, "centre_eV": -14.28, "lower_mark_eV": -14.5, "upper_mark_eV": -13.8}, "Ga 4s": {"electrons_per_atom": 1.2, "centre_eV": -6.54, "lower_mark_eV": -11.3, "upper_mark_eV": -4.9}, "Ga 4p": {"electrons_per_atom": 2.0, "centre_eV": null, "lower_mark_eV": null, "upper_mark_eV": -1.5}, "Bi 6s": {"electrons_per_atom": 1.7, "centre_eV": -10.79, "lower_mark_eV": -11.7, "upper_mark_eV": -8.1}, "Bi 6p": {"electrons_per_atom": 4.1, "centre_eV": -2.03, "lower_mark_eV": -4.9, "upper_mark_eV": -0.9}}, "shares_within_0.3_eV_of_the_valence_band_top_percent": {"Bi 6p": 84, "Ba 5d": 8, "Ga 4p": 4, "Bi 6s": 1, "the rest": 4}, "shares_within_0.3_eV_of_the_conduction_band_bottom_percent": {"Ba 5d": 34, "Bi 6p": 26, "Ga 4s": 23, "Ga 4p": 5, "Bi 6s": 2, "the rest": 10}, "shares_of_the_highest_filled_state_percent": {"Bi 6p": 91, "Ba 5d": 2, "Ga 4p": 2, "Ga 4s": 1, "the rest": 3}, "shares_of_the_lowest_empty_state_percent": {"Ba 5d": 32, "Bi 6p": 22, "Ga 4s": 21, "Ga 4p": 4, "Bi 6s": 4, "the rest": 17}}, "structure": {"cell": {"a": 15.194, "b": 11.827, "c": 7.552, "beta": 89.24}, "sites": [["Ba", "4e", 0, 0.1032, 0.25], ["Ba", "8f", 0.125, 0.3783, 0.5265], ["Ga", "8f", 0.2043, 0.1162, 0.9277], ["Bi", "8f", 0.119, 0.3222, 0.0196], ["Bi", "8f", 0.1545, 0.0881, 0.5809]], "relaxed_in": "r²SCAN+rVV10", "starting_structure": "a guess, made by putting other elements into a known structure and scaling its cell"}, "ground_state": {"method": "r²SCAN+rVV10", "program": "our DFT code", "energy_above_hull_meV_per_atom": 78, "magnetic_order": "none"}, "notes_on_the_results": {"notes": ["Part of Ga 4p lies far down, among the s bands, which pull its lower mark down to −10.9 eV, and can pull its centre too, which comes out at −3.95 eV, so neither is given as a value.", "The highest energy at which Ba 5p holds most of the states is −13.95 eV, and the next band begins 2.15 eV above that.", "The remaining notes are on the crystal's structure and ground state.", "Started from a learned potential's guess instead, DFT relaxes the crystal into another form, with space group C2/c and 37.71 Å³ per atom, which is 3 meV per atom lower.", "Spin–orbit coupling takes the ground state's density of states at the Fermi level from 0.00 to 0.04 per eV per atom."]}, "run_times": {"this_property": ["Our DFT code, r²SCAN+rVV10 single point with density of states, 2 runs (18 atoms, 4×4×4 k-mesh, 288-point k-mesh for the density of states): 58 s to 2.8 min each on 16 vCPUs.", "Of these, the runs added for the analysis of the shells (methods run: r²SCAN+rVV10) used 15 vCPU-minutes.", "Of these, the runs added for the analysis of the band edges (methods run: r²SCAN+rVV10) used 44 vCPU-minutes.", "A calculation may also rest on runs that weren't added for it."]}}